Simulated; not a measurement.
{"formula": "Rb2K2Hg2O", "space_group": "C2/m", "property": "Bader charges", "method": {"name": "r²SCAN, with Bader's analysis of the density", "program": "our DFT code", "known_error": "In our tests on over 100 crystals, our DFT code's and VASP's mean charges of an element differed by 0.01 e in the median, and by about 0.3 e at most, in perchlorates, where our DFT code's match a calculation with all the electrons."}, "notes": ["A Bader charge is not an oxidation state: in a salt it's usually smaller, and in an alloy it also counts how the atoms share the space.", "Our own script averages the atoms' charges, and gives any maximum of the density on a bond between two like atoms of a non-metal or metalloid to those atoms.", "Electrons between the atoms, as in an electride, count as an atom's unless the density has a maximum there.", "The values leave out spin–orbit coupling."], "values": {"mean_charges_e": {"Rb": 0.72, "K": 0.7, "Hg": -0.67, "O": -1.5}, "mean_basin_volumes_Å3": {"Rb": 33.8, "K": 27.0, "Hg": 52.6, "O": 22.1}}, "structure": {"cell": {"a": 16.389, "b": 4.216, "c": 7.225, "beta": 93.7}, "sites": [["Rb", "4i", 0.4698, 0, 0.2395], ["K", "4i", 0.1502, 0, 0.1112], ["Hg", "4i", 0.21, 0, 0.6053], ["O", "2a", 0, 0, 0]], "relaxed_in": "r²SCAN", "starting_structure": "a calculated one from the Alexandria database"}, "ground_state": {"method": "r²SCAN", "program": "our DFT code", "energy_above_hull_meV_per_atom": 60, "magnetic_order": "none"}, "run_times": {"this_property": ["Our DFT code, r²SCAN single point with Bader charges (7 atoms, 360 k-points): 12 s on 16 vCPUs (Intel Xeon)."]}}